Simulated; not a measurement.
{"formula": "Bi4Te5S", "space_group": "Cm", "property": "Seebeck coefficient against doping and temperature", "of": {"carriers": "electrons"}, "method": {"name": "Boltzmann equation at a constant relaxation time, on HSE06's bands with spin–orbit coupling, as our own script fitted them to its levels and r²SCAN's", "program": "The DFT code and BoltzTraP2 26.3.1", "known_error": "In our tests on five undoped semimetals at 300 K, it had the wrong sign in two, and missed the measured coefficients by 8 to 79 μV/K, while it gave another, Fe₂VAl, a false gap of about 1 eV. In later tests with the DFT code on ScAs and WSi₂, whose bands overlap by over 1 eV, it had the right signs, and missed their small coefficients by up to 7 μV/K. In our tests on 16 doped crystals with gaps under 1 eV in r²SCAN, it missed 66 measured coefficients by 20 μV/K in the median, and nine in ten by under 70. Our checks add no k-points between the lines that a note describes, so a value can occasionally be off by several times what they show, above all where many bands cross near an edge, as in a supercell."}, "notes": ["The undoped values hang on the gap, and the coefficient above all on the assumption that electrons and holes have the same relaxation time.", "Each mass is that of one parabolic band with as many electrons and the same conductivity or Seebeck coefficient. Those are of the electrons alone, and count the undoped crystal's own among them.", "While one sign of carrier conducts, the coefficient depends on how the relaxation time changes with energy, and not on its length. The second set of values has scattering in proportion to the density of states, which in doped crystals missed measurements by more, nearly always falling short, and sometimes had the wrong sign.", "Doping only moves the Fermi level in the static crystal's bands, which is crude at 10²¹ per cm³. Phonon drag and polarons are left out, and whether the crystal can be so doped or so heated isn't calculated.", "The remaining notes are on the crystal's structure and ground state.", "Without spin–orbit coupling, the gap in r²SCAN+rVV10 of a compound of Pb, Bi or Po can be far wider than the real one, as it is in PbTe and Bi₂Te₃.", "With spin–orbit coupling a gap in r²SCAN+rVV10 is usually too narrow, so it needn't be nearer the real one than the gap without."], "caution": "Some of these results are doubtful; see the notes after them.", "structure": {"cell": {"a": 20.866, "b": 4.335, "c": 7.49, "beta": 97.09}, "sites": [["Bi", "2a", 0, 0, 0], ["Bi", "2a", 0.2017, 0, 0.4103], ["Bi", "2a", 0.4974, 0, 0.5204], ["Bi", "2a", 0.6968, 0, 0.9108], ["Te", "2a", 0.0997, 0, 0.7068], ["Te", "2a", 0.2827, 0, 0.0997], ["Te", "2a", 0.5962, 0, 0.21], ["Te", "2a", 0.7838, 0, 0.6107], ["Te", "2a", 0.9161, 0, 0.3146], ["S", "2a", 0.4359, 0, 0.8204]], "relaxed_in": "r²SCAN+rVV10", "starting_structure": "a calculated one, made by putting other elements into a structure from the Materials Project or the Crystallography Open Database and relaxing it with the learned potential PET-OMat"}, "values": {"net_doping_per_cm3": [1e+18, 1e+19, 1e+20, 1e+21], "seebeck_coefficient_microvolt_per_K": {"300 K": [-67, -128, -40, null], "600 K": [-19, -70, -78, null], "900 K": [-9, -29, -94, null]}, "seebeck_coefficient_with_scattering_by_density_of_states_microvolt_per_K": {"300 K": [-100, -45, -16, null], "600 K": [-84, -78, -32, null], "900 K": [-77, -75, -45, null]}, "seebeck_coefficient_by_axis_microvolt_per_K": {"best conducting": {"300 K": [-75, -129, -39, null], "600 K": [-29, -77, -75, null], "900 K": [-22, -39, -92, null]}, "second": {"300 K": [-82, -139, -39, null], "600 K": [-46, -91, -76, null], "900 K": [-38, -54, -96, null]}, "third": {"300 K": [42, -42, -98, null], "600 K": [206, 150, -132, null], "900 K": [211, 188, -100, null]}}, "conductivity_over_relaxation_time_1e18_per_ohm_m_s": {"300 K": [0.66, 1.9, 11, null], "600 K": [2.8, 3.1, 10, null], "900 K": [5.7, 5.9, 10, null]}, "conductivity_over_relaxation_time_by_axis_1e18_per_ohm_m_s": {"best conducting": {"300 K": [1.0, 2.9, 17, null], "600 K": [4.2, 4.7, 16, null], "900 K": [8.4, 8.7, 15, null]}, "second": {"300 K": [0.8, 2.4, 16, null], "600 K": [3.6, 4.1, 15, null], "900 K": [7.4, 7.7, 14, null]}, "third": {"300 K": [0.18, 0.31, 0.75, null], "600 K": [0.63, 0.54, 0.96, null], "900 K": [1.4, 1.3, 1.4, null]}}, "undoped_seebeck_coefficient_microvolt_per_K": {"300 K": -18, "600 K": -12, "900 K": -7}, "undoped_seebeck_coefficient_with_scattering_by_density_of_states_microvolt_per_K": {"300 K": -107, "600 K": -84, "900 K": -77}, "undoped_seebeck_coefficient_by_axis_microvolt_per_K": {"best conducting": {"300 K": -28, "600 K": -23, "900 K": -20}, "second": {"300 K": -33, "600 K": -40, "900 K": -36}, "third": {"300 K": 89, "600 K": 211, "900 K": 213}}, "undoped_conductivity_over_relaxation_time_1e18_per_ohm_m_s": {"300 K": 0.61, "600 K": 2.8, "900 K": 5.7}, "undoped_conductivity_over_relaxation_time_by_axis_1e18_per_ohm_m_s": {"best conducting": {"300 K": 0.92, "600 K": 4.1, "900 K": 8.4}, "second": {"300 K": 0.74, "600 K": 3.5, "900 K": 7.3}, "third": {"300 K": 0.18, "600 K": 0.64, "900 K": 1.4}}, "undoped_carriers_of_each_sign_per_cm3": {"300 K": 1.9e+18, "600 K": 1.3e+19, "900 K": 3.3e+19}, "fermi_level_above_the_conduction_band_bottom_eV": {"300 K": [0.03, 0.08, 0.25, null], "600 K": [0.05, 0.07, 0.24, null], "900 K": [0.08, 0.09, 0.22, null]}, "conductivity_mass_in_electron_masses": {"300 K": [0.14, 0.15, 0.25, null], "600 K": [0.19, 0.2, 0.27, null], "900 K": [0.25, 0.25, 0.3, null]}, "seebeck_mass_in_electron_masses": {"300 K": [0.21, 0.25, 0.29, null], "600 K": [0.28, 0.28, 0.3, null], "900 K": [0.3, 0.3, 0.32, null]}, "highest_power_factor_over_relaxation_time_1e10_W_per_m_K2_s": {"300 K": 3.4, "600 K": 6.9, "900 K": 13}, "doping_at_that_power_factor_per_cm3": {"300 K": 2e+19, "600 K": 6e+19, "900 K": 5e+20}, "seebeck_coefficient_at_that_power_factor_microvolt_per_K": {"300 K": -102, "600 K": -96, "900 K": -67}, "with_a_coefficient_of_at_least_100_microvolt_per_K": {"highest_power_factor_over_relaxation_time_1e10_W_per_m_K2_s": {"600 K": 6.9}, "doping_at_that_power_factor_per_cm3": {"600 K": 6e+19}, "seebeck_coefficient_at_that_power_factor_microvolt_per_K": {"600 K": -100}}, "gap_of_these_bands_eV": 0.04}, "ground_state": {"method": "r²SCAN+rVV10", "program": "dft", "energy_above_hull_meV_per_atom": 28, "magnetic_order": "none"}, "notes_on_the_results": {"notes": ["The bands are r²SCAN's, corrected by a fit to HSE06's own levels at 36 k-points. Near the edges the fit misses a point that is left out of it by about 4 meV, on average.", "The bands have a gap of 0.04 eV, against a gap of 0.03 eV in r²SCAN with spin–orbit coupling. A narrow gap or an overlap can change much with the method, and these results with it. HSE06 was made self-consistent on a thin k-mesh, which can widen a narrow gap by about 0.05 eV.", "Within 0.3 eV of their bottom, the conduction bands have minima at a point near k = (0.43, 0, −0.02) (2 valleys, with one spin). Here k is in the reciprocal axes of the conventional cell. Valleys with a barrier of under 15 meV between them count as one. Where the coupling parts the spins, a valley that is named for a point may lie beside it. Where two bands cross, the interpolation can make the crossing look like a valley.", "The sums count the calculated bands' states within 1.2 eV of the band edges, with BoltzTraP2's limit on the Fermi function's argument (fd._FD_XMAX) set to 60. For the second set, our script finds the mean squared velocity at each energy in bins of 0.005 meV, on up to eight randomly shifted k-meshes.", "BoltzTraP2 interpolated the bands from 2,026 k-points that symmetry leaves distinct, and misses further points near the edges by about 1 meV. The crystal's lattice planes lie up to 10.4 Å apart, so each k-point near a band edge was put on a line of 12 across the zone, at right angles to those planes. As a check, the sums were repeated with lines of half as many, and with a Fourier series that is smoother from one line to the next, and on a coarser mesh of the interpolated bands, each time with other random shifts. That changes the given tables of Seebeck coefficients and conductivities by 3% or less, with a coefficient's size taken as at least 86 μV/K and at most 500.", "The undoped crystal's own electrons and holes change the coefficient by 10 μV/K or more up to 10¹⁸ per cm³ at 300 K, up to 10¹⁹ at 600 K and up to 10²⁰ at 900 K, and the second set's often at heavier doping and lower temperature too. Those values hang on the gap, and on giving electrons and holes the same relaxation time.", "A null Seebeck coefficient at one doping is where the Fermi level would lie over 0.5 eV beyond the gap, which wasn't calculated.", "The values without an axis are for grains of all orientations side by side. In so low a symmetry the axes are the conductivity's principal ones, which are found anew at each doping and temperature. It can conduct under 5% as well along the third as it does at best, so the coefficient there is of little use, and a few carriers of the other sign can set it.", "The highest power factor is sought among the dopings of 10¹⁷ to 10²¹ per cm³ that give the coefficient the carriers' own sign, and leave the Fermi level within 0.5 eV of the gap. At 900 K it is still rising at one of those limits. At 600 and 900 K its coefficient is under 100 μV/K in size, so the carriers' own conduction of heat would leave a poor thermoelectric."]}, "run_times": {"this_property": ["r²SCAN single point, 2 runs (10 atoms): 9 s (36 k-points) and 18 s (135 k-points) on 4 vCPUs (AMD EPYC).", "r²SCAN single point with band energies (10 atoms, 80 k-points, bands at 114 k-points): 14 s on 16 vCPUs (AMD EPYC).", "r²SCAN single point with band energies (10 atoms, 80 k-points, bands at 5 k-points): 19 s on 4 vCPUs (AMD EPYC).", "r²SCAN+SOC single point with band energies, 28 runs (10 atoms, 60 k-points): from 34 s (bands at 4 k-points) to 4.0 min (bands at 97 k-points) on 16 vCPUs, summing to 44 min.", "Gaussian-process model of a hybrid's correction to the bands, 3 runs: 6 to 11 s each on 4 vCPUs (AMD EPYC), summing to 24 s.", "HSE06+SOC single point with band energies, 3 runs (10 atoms, 15 k-points, light settings): from 2.9 min (bands at 9 k-points) to 4.0 min (bands at 12 k-points) on 32 vCPUs (AMD EPYC), summing to 9.8 min.", "BoltzTraP2, band interpolation and Boltzmann transport, 2 runs (10 atoms, 18 bands, 2,026 irreducible k-points): 1.8 to 2.6 min each on 16 vCPUs.", "BoltzTraP2, band interpolation and Boltzmann transport, 2 runs (10 atoms, 18 bands): 69 s (2,026 irreducible k-points) and 1.8 min (1,633 irreducible k-points) on 4 vCPUs (AMD EPYC).", "BoltzTraP2, band interpolation and search for valleys (10 atoms, 18 bands, 579 irreducible k-points): 23 s on 4 vCPUs (AMD EPYC).", "Together these used 19 vCPU-hours."]}}